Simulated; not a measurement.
{"material": "Ca(001) on LaScO₃(001) (orthorhombic perovskite structure)", "family": "metal films on oxides and halides", "design": {"metal": "Ca(001)", "substrate": "LaScO3(001)"}, "interface": "Ca(001) on LaScO₃(001) (orthorhombic perovskite structure)", "metal_structure": "fcc", "model": "A clean film on a clean face, at 0 K. It is strained to a common cell with at least six of its atoms to a layer, and never to a smaller one or a multiple of that, even where the two lattices match, so it usually meets the face at many different sites. The work of adhesion is the work to part them, or twice the metal's surface energy if that is less. The contact angle follows from it by the Young–Dupré equation.", "method": "r²SCAN+rVV10 with PAW at 450 eV, in the DFT code. The learned potential PET-MAD searched for the face's reconstruction and the film's placing, and DFT relaxed the lowest that it found, with the ceramic's lower half held and the film's outer layers rigid. There is no dipole correction. Each material's crystal and surface energy, and an insulator's band edges, were calculated once beforehand, and aren't among this design's timed runs.", "check_against_measurements": {"summary": "The work of adhesion was compared with published wetting, mostly read at second hand (Harding 1970, Ogino 1973, Li 1992, Gladkikh 2015, and others). Nearly all is of liquid drops, whose works were divided by 0.78, the median ratio of the liquids' measured tensions to the calculated surface energies. On 46 pairs, changes were 0.73 J/m² off, against 0.84 for predicting none, but changes of substrate alone were no better than predicting none, and Fe, Co and Ni on silica came out about 1 J/m² too low. So the least change is supported only for a change of metal. A single contact angle, fitted to all pairs, does better, at 0.60. Pairs that reacted in the laboratory were left out, though some are allowed here, such as Ti on MgO. The angle was not scored, and the height and the barrier are unchecked. Three pairs that were found later, on Y₂O₃ and BaTiO₃, were missed by 0.4 to 0.6 J/m², and leave those figures nearly as they are. Only 16 of the listed crystals were compared, so the rest are unchecked, as are films of Sb, Bi and compounds.", "properties": {"work of adhesion": {"bar": "missed, with an error in a change of 0.73 J/m² where at most 0.45 was allowed, and 73% of signs right where 80% were needed", "least_change_taken_as_resolved": "0.8 J/m²"}}, "failed": {"a work of adhesion's change between two substrates": "an error in a change of 0.68 J/m², against a bar of 0.45 and 0.60 for predicting no change"}}, "caution": "Some of these results are doubtful; see the notes after them.", "work_of_adhesion_J_per_m2": 1.1, "work_to_part_J_per_m2": 1.17, "work_to_part_before_sides_relax_J_per_m2": 1.85, "work_to_part_by_PET_MAD_J_per_m2": 1.06, "given_back_as_sides_relax_J_per_m2": {"film": 0.13, "ceramic": 0.55}, "contact_angle_degrees": 0, "metal_surface_energy_J_per_m2": 0.55, "ceramic_surface_energy_mean_of_both_faces_J_per_m2": 1.52, "first_layer_above_highest_ceramic_atom_angstrom": 1.67, "first_layer_to_nearest_ceramic_atom": {"Ca–O": {"least_angstrom": 2.18, "mean_angstrom": 2.28, "film_atoms": 6, "film_atoms_near_the_least": 6, "near_means_within_angstrom": 0.35}, "Ca–La": {"least_angstrom": 3.66, "mean_angstrom": 3.76, "film_atoms": 6, "film_atoms_near_the_least": 6, "near_means_within_angstrom": 0.35}, "Ca–Sc": {"least_angstrom": 3.22, "mean_angstrom": 3.71, "film_atoms": 6, "film_atoms_near_the_least": 2, "near_means_within_angstrom": 0.35}}, "in_the_top_angstrom_of_a_cell_of_the_bare_face": "3 O, 2 La and 2 Sc", "area_angstrom2": 93.2, "film_principal_strains": [0.0287, -0.0185], "angle_as_laid_between_film_shortest_in_plane_bond_and_face_shortest_repeat_degrees": 0.0, "k_mesh": [3, 2, 1], "electron_barrier_with_HSE06_edges_eV": 1.36, "ceramic_HSE06_gap_on_its_mesh_eV": 5.86, "barrier_range_over_the_middle_atoms_eV": 0.69, "barrier_definition": "The bulk's HSE06 conduction edge, lined up on the electrostatic potential at the slab's middle atoms, less the slab's r²SCAN+rVV10 Fermi level. The range is the span of those atoms' line-ups. That span is between single sites of a thin, relaxed slab, and isn't the mean's error. In 173 test designs the innermost atoms alone moved the mean by at most about 0.25 eV.", "bulk_HSE06_and_r2SCAN_edges_seconds_on_16_CPUs": 309, "crystals": ["LaScO₃ is indexed in Pnma, with a = 5.776 Å, b = 8.071 Å, c = 5.665 Å, as DFT relaxed it. It started from the Crystallography Open Database's entry 1532823, which PET-MAD relaxed first."], "structure_relaxed_by_PET_MAD": {"cell_angstrom": [[0.0, 8.071, 0.0], [-11.551, 0.0, 0.0], [0.0, 0.0, 31.924]], "elements": ["O", "O", "O", "O", "O", "O", "La", "La", "Sc", "Sc", "Sc", "Sc", "La", "La", "O", "O", "O", "O", "O", "O", "O", "O", "O", "O", "O", "O", "La", "La", "Sc", "Sc", "Sc", "Sc", "La", "La", "O", "O", "O", "O", "O", "O", "O", "O", "O", "O", "O", "O", "La", "La", "Sc", "Sc", "Sc", "Sc", "La", "La", "O", "O", "O", "O", "O", "O", "O", "O", "O", "O", "O", "O", "La", "La", "Sc", "Sc", "Sc", "Sc", "La", "La", "O", "O", "O", "O", "O", "O", "Ca", "Ca", "Ca", "Ca", "Ca", "Ca", "Ca", "Ca", "Ca", "Ca", "Ca", "Ca", "Ca", "Ca", "Ca", "Ca", "Ca", "Ca", "Ca", "Ca", "Ca", "Ca", "Ca", "Ca"], "positions_angstrom": [[-2.062, 4.114, 5.5], [-7.838, 4.114, 5.5], [-2.063, 8.003, 5.502], [-7.838, 8.003, 5.502], [-11.281, 2.022, 5.806], [-5.505, 2.022, 5.806], [-3.078, 6.058, 6.321], [-8.854, 6.058, 6.321], [-6.022, 0.083, 6.372], [-0.246, 0.083, 6.372], [-6.022, 3.96, 6.371], [-0.246, 3.96, 6.371], [-3.091, 2.023, 6.149], [-8.867, 2.023, 6.149], [-5.626, 6.058, 6.53], [-11.402, 6.058, 6.53], [-4.145, 3.757, 7.514], [-9.921, 3.757, 7.514], [-4.145, 0.295, 7.516], [-9.921, 0.295, 7.516], [-1.11, 3.684, 8.126], [-6.886, 3.684, 8.126], [-1.109, 0.357, 8.128], [-6.885, 0.357, 8.128], [-2.651, 6.056, 8.607], [-8.427, 6.056, 8.607], [-5.522, 2.021, 9.157], [-11.298, 2.021, 9.157], [-2.899, 8.07, 9.166], [-8.675, 8.07, 9.166], [-2.899, 4.042, 9.165], [-8.675, 4.042, 9.165], [-0.192, 6.056, 9.18], [-5.967, 6.056, 9.18], [-3.073, 2.02, 9.693], [-8.848, 2.02, 9.693], [-4.596, 4.453, 10.339], [-10.372, 4.453, 10.339], [-4.596, 7.654, 10.339], [-10.372, 7.654, 10.339], [-1.706, 4.445, 10.914], [-7.529, 4.403, 10.919], [-1.703, 7.659, 10.909], [-7.53, 7.707, 10.92], [-0.219, 2.021, 11.615], [-5.94, 2.021, 11.556], [-3.152, 6.056, 11.965], [-8.826, 6.056, 11.968], [-5.774, 8.059, 12.011], [-0.008, 8.046, 11.998], [-5.774, 4.054, 12.012], [-0.007, 4.064, 12.0], [-2.703, 2.026, 12.06], [-8.39, 2.022, 12.01], [-5.687, 6.056, 12.534], [-11.215, 6.056, 12.544], [-4.008, 3.781, 13.084], [-9.829, 3.607, 13.234], [-4.005, 0.258, 13.081], [-9.825, 0.43, 13.228], [-1.039, 3.786, 13.84], [-6.958, 3.643, 13.757], [-1.035, 0.25, 13.842], [-6.947, 0.382, 13.766], [-2.67, 6.057, 14.393], [-8.379, 6.053, 14.663], [-5.466, 2.023, 14.81], [0.24, 2.02, 14.711], [-2.887, 0.012, 14.856], [-8.68, 0.052, 14.833], [-2.89, 4.032, 14.859], [-8.682, 3.981, 14.838], [-0.1, 6.056, 14.824], [-5.802, 6.068, 14.874], [-3.052, 2.022, 14.912], [-8.854, 2.017, 15.479], [-4.699, 4.227, 15.841], [-10.366, 4.468, 16.166], [-4.695, 7.897, 15.844], [-10.362, 7.648, 16.168], [-16.24, 8.094, 18.024], [-11.831, 8.097, 17.952], [-19.93, 10.048, 17.66], [-16.257, 12.132, 18.025], [-11.83, 12.098, 17.951], [-20.526, 14.124, 17.283], [-17.948, 10.16, 20.914], [-14.082, 10.123, 20.737], [-10.27, 10.128, 20.938], [-18.085, 6.145, 20.764], [-14.126, 6.084, 20.713], [-10.318, 6.094, 20.955], [-16.06, 8.122, 23.65], [-12.21, 8.122, 23.65], [-19.911, 8.122, 23.65], [-16.06, 12.158, 23.65], [-12.21, 12.158, 23.65], [-19.911, 12.158, 23.65], [-17.985, 10.14, 26.424], [-14.135, 10.14, 26.424], [-10.284, 10.14, 26.424], [-17.985, 6.104, 26.424], [-14.135, 6.104, 26.424], [-10.284, 6.104, 26.424]]}, "structure_relaxed_by_DFT": {"cell_angstrom": [[0.0, 8.071, 0.0], [-11.551, 0.0, 0.0], [0.0, 0.0, 31.924]], "elements": ["O", "O", "O", "O", "O", "O", "La", "La", "Sc", "Sc", "Sc", "Sc", "La", "La", "O", "O", "O", "O", "O", "O", "O", "O", "O", "O", "O", "O", "La", "La", "Sc", "Sc", "Sc", "Sc", "La", "La", "O", "O", "O", "O", "O", "O", "O", "O", "O", "O", "O", "O", "La", "La", "Sc", "Sc", "Sc", "Sc", "La", "La", "O", "O", "O", "O", "O", "O", "O", "O", "O", "O", "O", "O", "La", "La", "Sc", "Sc", "Sc", "Sc", "La", "La", "O", "O", "O", "O", "O", "O", "Ca", "Ca", "Ca", "Ca", "Ca", "Ca", "Ca", "Ca", "Ca", "Ca", "Ca", "Ca", "Ca", "Ca", "Ca", "Ca", "Ca", "Ca", "Ca", "Ca", "Ca", "Ca", "Ca", "Ca"], "positions_angstrom": [[-2.062, 4.114, 5.5], [-7.838, 4.114, 5.5], [-2.063, 8.003, 5.502], [-7.838, 8.003, 5.502], [-11.281, 2.022, 5.806], [-5.505, 2.022, 5.806], [-3.078, 6.058, 6.321], [-8.854, 6.058, 6.321], [-6.022, 0.083, 6.372], [-0.246, 0.083, 6.372], [-6.022, 3.96, 6.371], [-0.246, 3.96, 6.371], [-3.091, 2.023, 6.149], [-8.867, 2.023, 6.149], [-5.626, 6.058, 6.53], [-11.402, 6.058, 6.53], [-4.145, 3.757, 7.514], [-9.921, 3.757, 7.514], [-4.145, 0.295, 7.516], [-9.921, 0.295, 7.516], [-1.11, 3.684, 8.126], [-6.886, 3.684, 8.126], [-1.109, 0.357, 8.128], [-6.885, 0.357, 8.128], [-2.651, 6.056, 8.607], [-8.427, 6.056, 8.607], [-5.522, 2.021, 9.157], [-11.298, 2.021, 9.157], [-2.899, 8.07, 9.166], [-8.675, 8.07, 9.166], [-2.899, 4.042, 9.165], [-8.675, 4.042, 9.165], [-0.192, 6.056, 9.18], [-5.967, 6.056, 9.18], [-3.073, 2.02, 9.693], [-8.848, 2.02, 9.693], [-4.596, 4.453, 10.339], [-10.372, 4.453, 10.339], [-4.596, 7.654, 10.339], [-10.372, 7.654, 10.339], [-1.681, 4.471, 10.854], [-7.506, 4.426, 10.875], [-1.682, 7.642, 10.855], [-7.507, 7.686, 10.876], [-0.194, 2.02, 11.536], [-5.906, 2.02, 11.523], [-3.154, 6.056, 11.962], [-8.822, 6.056, 12.007], [-5.776, 8.06, 12.03], [-0.005, 8.055, 11.997], [-5.775, 4.053, 12.03], [-0.006, 4.057, 11.998], [-2.686, 2.021, 12.125], [-8.381, 2.021, 12.054], [-5.731, 6.056, 12.543], [-11.257, 6.056, 12.539], [-3.956, 3.85, 13.014], [-9.816, 3.627, 13.186], [-3.955, 0.19, 13.012], [-9.816, 0.414, 13.185], [-1.071, 3.716, 13.787], [-6.974, 3.63, 13.723], [-1.071, 0.328, 13.787], [-6.973, 0.412, 13.723], [-2.619, 6.057, 14.345], [-8.475, 6.057, 14.51], [-5.573, 2.023, 14.931], [0.226, 2.022, 14.763], [-2.945, 0.005, 14.807], [-8.721, 0.05, 14.838], [-2.946, 4.039, 14.808], [-8.721, 3.992, 14.84], [-0.153, 6.058, 14.818], [-5.931, 6.061, 14.911], [-3.145, 2.022, 14.826], [-8.844, 2.021, 15.438], [-4.702, 4.24, 15.798], [-10.375, 4.457, 16.124], [-4.701, 7.879, 15.799], [-10.374, 7.663, 16.127], [-16.312, 8.064, 17.973], [-11.775, 8.11, 17.939], [-19.964, 10.076, 17.644], [-16.333, 12.15, 17.973], [-11.771, 12.088, 17.938], [-20.556, 14.127, 17.293], [-17.968, 10.127, 20.859], [-14.117, 10.114, 20.673], [-10.288, 10.123, 20.902], [-18.157, 6.094, 20.679], [-14.172, 6.076, 20.638], [-10.364, 6.088, 20.916], [-16.094, 8.108, 23.536], [-12.244, 8.108, 23.536], [-19.945, 8.108, 23.536], [-16.094, 12.144, 23.536], [-12.244, 12.144, 23.536], [-19.945, 12.144, 23.536], [-18.02, 10.126, 26.31], [-14.169, 10.126, 26.31], [-10.318, 10.126, 26.31], [-18.02, 6.09, 26.31], [-14.169, 6.09, 26.31], [-10.318, 6.09, 26.31]]}, "work_of_adhesion_is_capped": "The calculated work to part is larger than the metal's own work of cohesion, so the work of adhesion is the latter. The work to part is the interface's, and a margin of under about 0.1 J/m² doesn't settle which would break first.", "notes_on_the_results": {"warnings": ["The first layer's atoms have moved sideways against one another by 1.0 Å in rms, so that layer has turned or rearranged under the rest of the film, and the results are for that structure. In PET-MAD this placing takes 1.06 J/m² to part, against a median of 0.99 for all 16.", "The ceramic's top, from which the height is taken, is at its highest O, and 0.44 Å above the bare face's. Of the atoms in its outer 1 Å, 4 of 6 O have risen by 0.11 to 0.44 Å, 1 of 6 O has sunk by 0.56 Å and 1 of 4 La has sunk by 0.26 Å. The rest have kept their heights within 0.1 Å."]}, "run_times": ["search of a film's placings with PET-MAD (104 atoms): 104 s on 16 vCPUs (AMD EPYC).", "r²SCAN+rVV10 relaxation of a slab, 5 runs (24 to 104 atoms): 30 to 713 s each on 16 vCPUs (AMD EPYC).", "r²SCAN+rVV10 levels of a slab (104 atoms): 85 s on 16 vCPUs (AMD EPYC)."]}